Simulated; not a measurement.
{"formula": "Ti2Fe2CoRhGa2", "space_group": "P-4m2", "property": "Bader charges", "method": {"name": "r²SCAN, with Bader's analysis of the density", "program": "our DFT code", "known_error": "In our tests on over 100 crystals, our DFT code's and VASP's mean charges of an element differed by 0.01 e in the median, and by about 0.3 e at most, in perchlorates, where our DFT code's match a calculation with all the electrons."}, "notes": ["Sites are numbered by element in the order of the structure's list, and are given only where an element's atoms differ by 0.05 e or more.", "A Bader charge is not an oxidation state: in a salt it's usually smaller, and in an alloy it also counts how the atoms share the space.", "Our own script averages the atoms' charges, and gives any maximum of the density on a bond between two like atoms of a non-metal or metalloid to those atoms.", "Electrons between the atoms, as in an electride, count as an atom's unless the density has a maximum there.", "The remaining notes are on the crystal's structure and ground state.", "r²SCAN puts the magnetic metals Cr, Fe and Co too low in energy beside many of their compounds, so one that has been made can seem unstable, most of all where that element is among its competing phases."], "caution": "The crystal's structure or ground state is in some doubt; see the notes after the results.", "structure": {"cell": {"a": 4.134, "c": 5.857}, "sites": [["Ti", "2g", 0, 0.5, 0.2442], ["Fe", "1a", 0, 0, 0], ["Fe", "1c", 0.5, 0.5, 0.5], ["Co", "1b", 0.5, 0.5, 0], ["Rh", "1d", 0, 0, 0.5], ["Ga", "2g", 0, 0.5, 0.7574]], "relaxed_in": "r²SCAN", "starting_structure": "a calculated one from the Open Quantum Materials Database"}, "values": {"mean_charges_e": {"Ti": 1.39, "Fe": -0.46, "Co": -0.79, "Rh": -1.23, "Ga": 0.08}, "charges_of_unlike_sites_e": {"Fe1": -0.52, "Fe2": -0.4}, "mean_basin_volumes_Å3": {"Ti": 9.0, "Fe": 13.0, "Co": 13.8, "Rh": 17.5, "Ga": 12.4}}, "ground_state": {"method": "r²SCAN", "program": "our DFT code", "energy_above_hull_meV_per_atom": 44, "magnetic_order": "antiferromagnetic"}, "notes_on_the_results": {"notes": ["The remaining notes are on the crystal's structure and ground state.", "DFT often gives a metal weak moments that the real one lacks, so this one's may not be real."]}, "run_times": {"this_property": ["Our DFT code, r²SCAN single point with Bader charges, 2 runs (16 atoms, 432 k-points, spin-polarised): 94 s to 2.2 min each on 16 vCPUs (AMD EPYC)."]}}